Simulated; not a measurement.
{"formula": "VMnAs2", "space_group": "Pnnm", "property": "band gap", "method": {"name": "HSE06, without phonons or spin–orbit coupling", "program": "dft", "known_error": "In our tests HSE06 closed several narrow gaps, of up to 0.3 eV, and an optical one of 0.75 eV. A zero can also be false where the real crystal has a lower symmetry."}, "notes": ["The run keeps the crystal's symmetry, so it could miss a gap that needs orbitals or charges to order.", "The remaining notes are on the crystal's structure and ground state.", "r²SCAN can give a metal moments that are too large, or that the real one lacks, and can choose the wrong order."], "structure": {"cell": {"a": 5.84, "b": 6.53, "c": 3.563}, "sites": [["V", "2a", 0, 0, 0], ["Mn", "2d", 0, 0.5, 0.5], ["As", "4g", 0.2453, 0.3292, 0]], "relaxed_in": "r²SCAN", "starting_structure": "a guess, made by putting other elements into another crystal's structure, and relaxing or resizing it with learned potentials"}, "values": {"band_gap_eV": 0.0}, "ground_state": {"method": "r²SCAN", "program": "dft", "energy_above_hull_meV_per_atom": 9, "band_gap_eV": 0.0, "magnetic_order": "ferromagnetic"}, "notes_on_the_results": {"notes": ["Neither spin has a gap at the Fermi level in HSE06."]}, "run_times": {"this_property": ["HSE06 single point with band energies (8 atoms, 108 k-points, bands at 11 k-points, spin-polarised): 68 s on 16 vCPUs (AMD EPYC).", "HSE06 single point (8 atoms, 108 k-points, spin-polarised): 49 s on 16 vCPUs (AMD EPYC).", "Together these used 31 vCPU-minutes."]}}